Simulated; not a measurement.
{"formula": "Cr2Ni9Rh", "space_group": "P4/mmm", "property": "Bader charges", "method": {"name": "r²SCAN, with Bader's analysis of the density", "program": "our DFT code", "known_error": "In our tests on over 100 crystals, our DFT code's and VASP's mean charges of an element differed by 0.01 e in the median, and by about 0.3 e at most, in perchlorates, where our DFT code's match a calculation with all the electrons."}, "notes": ["Sites are numbered by element in the order of the structure's list, and are given only where an element's atoms differ by 0.05 e or more.", "A Bader charge is not an oxidation state: in a salt it's usually smaller, and in an alloy it also counts how the atoms share the space.", "Our own script averages the atoms' charges, and gives any maximum of the density on a bond between two like atoms of a non-metal or metalloid to those atoms.", "Electrons between the atoms, as in an electride, count as an atom's unless the density has a maximum there.", "The remaining notes are on the crystal's structure and ground state.", "r²SCAN puts the magnetic metals Cr, Fe and Co too low in energy beside many of their compounds, so one that has been made can seem unstable, most of all where that element is among its competing phases.", "r²SCAN can give a metal moments that are too large, or that the real one lacks, and can choose the wrong order."], "caution": "The crystal's structure or ground state is in some doubt; see the notes after the results.", "values": {"mean_charges_e": {"Cr": 0.82, "Ni": -0.15, "Rh": -0.29}, "charges_of_unlike_sites_e": {"Ni1": 0.1, "Ni2": -0.28, "Ni3": -0.26, "Ni4": -0.09}, "mean_basin_volumes_Å3": {"Cr": 9.9, "Ni": 11.3, "Rh": 14.3}}, "structure": {"cell": {"a": 3.556, "c": 10.717}, "sites": [["Cr", "2g", 0, 0, 0.3374], ["Ni", "1c", 0.5, 0.5, 0], ["Ni", "2e", 0, 0.5, 0.5], ["Ni", "2h", 0.5, 0.5, 0.3339], ["Ni", "4i", 0, 0.5, 0.1679], ["Rh", "1a", 0, 0, 0]], "relaxed_in": "r²SCAN", "starting_structure": "a calculated one from the Alexandria database"}, "ground_state": {"method": "r²SCAN", "program": "our DFT code", "energy_above_hull_meV_per_atom": 64, "magnetic_order": "ferromagnetic"}, "notes_on_the_results": {"notes": ["The remaining notes are on the crystal's structure and ground state.", "The ground state leaves out spin–orbit coupling, which is strong on Rh, and can change or remove the moments, and with them the order and any gap."]}, "run_times": {"this_property": ["Our DFT code, r²SCAN single point with Bader charges (12 atoms, 726 k-points, spin-polarised): 62 s on 16 vCPUs (Intel Xeon)."]}}